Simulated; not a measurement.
{"subject": "Diffusion of P in place of Ni, with one Ni vacancy, along the coincidence interface of NiAl(110) with Ta-terminated WC-type TaN(0001)", "series": ["Vacancies, alone or with a guest, diffusing along the coincidence interface of NiAl(110) with Ta-terminated WC-type TaN(0001), in which the moving element changes", "Diffusion of P in place of Ni, with one Ni vacancy, along interfaces of NiAl (CsCl type), in which the liner or cap changes"], "method": "Plane-wave PAW r²SCAN, at a cutoff of 510 eV, with no spin–orbit coupling, zero-point energy, tunnelling or entropy. The periodic cell has 296 sites and one defect, 11.8 Å from its images. Its size is fixed, as are the atoms at its second interface, 12.5 Å away through the NiAl and 11.0 Å on the other side. The perfect crystal's cell has 128 sites, and meshes that are about as dense. A learned potential proposed the defect's forms and the hops between them, some of several atoms at once, from 4.5 Å into the NiAl, where heights are negative, to 1.0 Å beyond the interface. The guest wasn't tried on the sites of the TaN or inside that, where it may lie lower. An optimiser of ours then relaxed on r²SCAN's forces the forms that might be lowest, and the forms and saddles of the lowest routes, aiming at 0.03 eV/Å, on 3 k-points and with a Gaussian smearing of 0.25 eV. Those runs had no spin. It passed by those of the host's hops that the potential, corrected by the case's DFT results, put about 0.3 eV or more under their route's top. For some lesser hop it found only a path that stays under the route's top, and no saddle. Hops in which atoms pass from site to site in a ring round the cell, or that take an antisite about half its width from the rest of the defect, were left out. Each relaxed hop was traced from end to end, in steps that move no atom by more than about 1 Å, so a short one may have no points but its ends and its top. No frequencies were calculated. Each energy is a single point on 17 k-points, with a search for lower electronic states, extrapolated from a smearing of 0.15 eV. There the program solves a few k-points and interpolates to the rest, and the search's trials take a coarser mesh. The other methods are such single points on r²SCAN's deciding structures, on 17 k-points, scaled to their own volume of NiAl: PBEsol (480 eV, lengths × 0.9993) and RPBE (480 eV, lengths × 1.0186). Lengths, charges and moments are r²SCAN's. A route is a chain of hops that carries P on without end, at least partly along the named direction, and its migration barrier is its highest point over that defect's lowest form. A guest and its vacancy or extra atom travel together, within about half the cell's width, so routes on which they part are left out. Of the host's atoms only Ni was sent from site to site, so forms and routes with antisites weren't sought, though any that turned up count. They could raise or lower the barrier. Each migration barrier counts from the lowest state in its own cell, so where the interface binds the mover it can have a higher one than the crystal and still carry more.", "known_errors": "In random cases without a gap, a second search, twice as hard and on another potential, changed the easiest direction's value by 0.03 eV on average (2% of the mean value), and by over 0.1 eV in 4 of 32, and the other direction's by 0.02 eV on average (1% of the mean value), and by over 0.1 eV in 3 of 32. In tests, mostly of metals' grain boundaries, a new search in a cell of about twice the area changed the easiest direction's value by 0.15 eV on average (8% of the mean value), and by over 0.1 eV in 7 of 12, and the other direction's by 0.13 eV on average (6% of the mean value), and by over 0.1 eV in 3 of 11. One ordered boundary or interface at 0 K isn't a real one, which is more disordered and has many routes. ", "lab_check": "This sort missed its lab check, of activation energies along wires' interfaces. Differences between liners or caps were off by 0.39 eV, or 128% of their measured size. Real liners and caps are often amorphous, and ours are crystals.", "clean_interface": {"method": "r²SCAN", "surface_cells_of_wire_and_partner": [13, 20], "angle_between_their_shortest_lattice_vectors_deg": 16.1, "wire_strain_percent": 0, "partner_principal_strains_percent": [1.5, -0.6], "wire_thickness_A": 12.5, "partner_thickness_A": 11.0, "wire_atoms_in_a_full_layer": 26, "wire_atoms_added_at_the_interface": 0, "wires_outer_layers": [{"atoms": 26, "spacing_from_the_partners_first_layer_A": 2.31}], "pairs_across_the_interface": {"Al-N": {"shortest_A": 3.79}, "Al-Ta": {"shortest_A": 2.63, "within_3.49_A": {"pairs_per_nm2": 24.5, "mean_A": 2.92}}, "Ni-N": {"shortest_A": 3.62}, "Ni-Ta": {"shortest_A": 2.47, "within_3.53_A": {"pairs_per_nm2": 26.5, "mean_A": 2.9}}}, "work_of_separation_J_m2": 4.13, "work_of_parting_one_layer_within_the_wire_J_m2": 3.11, "found_by": "learned potentials' searches over translations and the number of the wire's formula units, with the lowest forms relaxed in r²SCAN. The orientation and termination were chosen, and the interface was kept sharp."}, "doubts": ["Some of these results are doubtful; see the notes after them."], "in_the_perfect_crystal": [{"defect": "P in place of Ni, with one Ni vacancy", "searched": {"PET-MAD": {"starts": 20, "forms": 11, "paths": 55}, "r²SCAN": {"forms": 5, "paths": 3}}, "forms": [{"form": "A", "P": {"neighbours_A": {"Al": [2.49, 2.49, 2.5, 2.5, 2.59, 2.59, 2.6, 2.6], "Ni": [2.86, 2.87, 2.88, 2.89, 3.11]}, "next_atom_beyond_those_A": 3.97, "Voronoi_volume_A3": 12.9, "from_the_nearest_Ni_site_A": 0.13, "Bader_charge_e": -2.21}, "emptiest_Ni_site_before_it_was_emptied": {"neighbours_A": {"Al": [2.48, 2.48, 2.48, 2.48, 2.48, 2.48, 2.48, 2.48], "Ni": [2.86, 2.86, 2.86, 2.86, 2.86, 2.86]}, "next_atom_beyond_those_A": 4.05, "Voronoi_volume_A3": 11.7}, "nearest_atom_to_that_site_now_A": 2.43, "P_to_that_A": 2.73, "over_the_lowest_form_eV": {"r²SCAN": 0.0}}, {"form": "B", "P": {"neighbours_A": {"Al": [2.5, 2.5, 2.51, 2.51, 2.63, 2.64, 2.64, 2.8], "Ni": [2.57, 2.58, 2.59, 3.16, 3.17, 3.17]}, "next_atom_beyond_those_A": 3.78, "Voronoi_volume_A3": 12.6, "from_the_nearest_Ni_site_A": 0.36}, "emptiest_Ni_site_before_it_was_emptied": {"neighbours_A": {"Al": [2.48, 2.48, 2.48, 2.48, 2.48, 2.48, 2.48, 2.48], "Ni": [2.86, 2.86, 2.86, 2.86, 2.86, 2.86]}, "next_atom_beyond_those_A": 4.05, "Voronoi_volume_A3": 11.7}, "nearest_atom_to_that_site_now_A": 2.1, "P_to_that_A": 4.6, "over_the_lowest_form_eV": {"r²SCAN": 0.01}}, {"form": "C", "P": {"neighbours_A": {"Ni": [2.25, 2.34, 2.34, 2.36, 2.38, 2.38], "Al": [2.59, 2.72, 2.72, 2.86]}, "next_atom_beyond_those_A": 3.01, "Voronoi_volume_A3": 12.0, "from_the_nearest_Ni_site_A": 2.25}, "antisites": ["Al on Ni, 4.0 Å from the empty site", "P on Al, 2.5 Å from the empty site"], "element_of_the_empty_site": "Ni", "emptiest_Ni_site_before_it_was_emptied": {"neighbours_A": {"Al": [2.48, 2.48, 2.48, 2.48, 2.48, 2.48, 2.48, 2.48], "Ni": [2.86, 2.86, 2.86, 2.86, 2.86, 2.86]}, "next_atom_beyond_those_A": 4.05, "Voronoi_volume_A3": 11.7}, "nearest_atom_to_that_site_now_A": 0.13, "P_to_that_A": 2.71, "host_atoms_well_off_their_sites": 1, "over_the_lowest_form_eV": {"r²SCAN": 0.39}}, {"form": "D", "P": {"neighbours_A": {"Ni": [2.23, 2.29, 2.32, 2.32, 2.33, 2.33]}, "next_atom_beyond_those_A": 2.67, "Voronoi_volume_A3": 11.9, "from_the_nearest_Ni_site_A": 2.23, "Bader_charge_e": -0.77}, "antisites": ["Al on Ni, 2.9 Å from the empty site", "P on Al, 2.5 Å from the empty site"], "element_of_the_empty_site": "Ni", "emptiest_Ni_site_before_it_was_emptied": {"neighbours_A": {"Al": [2.48, 2.48, 2.48, 2.48, 2.48, 2.48, 2.48, 2.48], "Ni": [2.86, 2.86, 2.86, 2.86, 2.86, 2.86]}, "next_atom_beyond_those_A": 4.05, "Voronoi_volume_A3": 11.7}, "nearest_atom_to_that_site_now_A": 0.08, "P_to_that_A": 2.73, "host_atoms_well_off_their_sites": 1, "over_the_lowest_form_eV": {"r²SCAN": 0.63}}], "main_hops": [{"hop": 1, "between_forms": ["A", "A"], "atoms_that_move_A": [["P", 2.6]], "P_at_the_top": {"neighbours_A": {"Al": [2.26, 2.26, 2.26, 2.27]}, "next_atom_beyond_those_A": 3.27, "Voronoi_volume_A3": 15.8, "Bader_charge_e": -2.0}, "top_over_its_two_ends_eV": {"r²SCAN": [1.76, 1.76]}, "top_over_the_lowest_form_eV": {"r²SCAN": 1.76}}, {"hop": 2, "between_forms": ["C", "D"], "atoms_that_move_A": [["Ni", 2.77]], "Ni_at_the_top": {"neighbours_A": {"P": [2.04], "Al": [2.28, 2.32, 2.57, 2.66], "Ni": [2.66, 2.75, 2.78]}, "next_atom_beyond_those_A": 3.1, "Voronoi_volume_A3": 14.5}, "top_over_its_two_ends_eV": {"r²SCAN": [1.59, 1.36]}, "top_over_the_lowest_form_eV": {"r²SCAN": 1.99}}], "lowest_route_in_any_direction": {"hops_in_a_repeat": 9, "repeat_A": 2.86, "highest_hop": 2, "migration_barrier_eV": {"r²SCAN": 1.99, "PBEsol": 1.95, "RPBE": 1.82}}}], "at_the_interface": [{"defect": "P in place of Ni, with one Ni vacancy", "searched": {"PET-MAD": {"starts": 292, "forms": 338, "paths": 372}, "r²SCAN": {"forms": 41, "paths": 25, "further_tops_looked_at": 8}}, "forms": [{"form": "A", "P": {"height_A": -0.62, "neighbours_A": {"Ni": [2.16], "Al": [2.38, 2.57, 2.69], "Ta": [2.39, 2.51, 2.58]}, "next_atom_beyond_those_A": 2.86, "Voronoi_volume_A3": 13.4, "from_the_nearest_Ni_site_A": 0.55}, "emptiest_Ni_site_before_it_was_emptied": {"height_A": -1.28, "neighbours_A": {"Al": [2.36, 2.4, 2.44, 2.45, 2.51, 2.64], "Ta": [2.48], "Ni": [2.71, 2.76, 2.84]}, "next_atom_beyond_those_A": 3.03, "Voronoi_volume_A3": 12.7}, "nearest_atom_to_that_site_now_A": 1.95, "P_to_that_A": 5.03, "over_the_lowest_form_eV": {"r²SCAN": 0.0}}, {"form": "B", "P": {"height_A": -0.91, "neighbours_A": {"Ni": [2.21, 2.42], "Ta": [2.47, 2.58], "Al": [2.55, 2.57, 2.7]}, "next_atom_beyond_those_A": 3.0, "Voronoi_volume_A3": 14.3, "from_the_nearest_Ni_site_A": 0.99}, "antisites": ["Al on Ni, 2.4 Å from the empty site"], "atoms_between_sites": ["P"], "element_of_the_empty_site": "Al", "emptiest_Ni_site_before_it_was_emptied": {"height_A": -1.11, "neighbours_A": {"Al": [2.41, 2.46, 2.48, 2.49, 2.63, 2.86], "Ni": [2.48, 2.52, 2.89], "Ta": [2.62, 2.83]}, "next_atom_beyond_those_A": 3.17, "Voronoi_volume_A3": 12.8}, "nearest_atom_to_that_site_now_A": 0.4, "P_to_that_A": 3.09, "host_atoms_well_off_their_sites": 1, "over_the_lowest_form_eV": {"r²SCAN": 0.1}}, {"form": "C", "P": {"height_A": -0.61, "neighbours_A": {"Ni": [2.19], "Ta": [2.43, 2.45, 2.59], "Al": [2.46, 2.54, 2.6]}, "next_atom_beyond_those_A": 3.13, "Voronoi_volume_A3": 14.2, "from_the_nearest_Ni_site_A": 0.98}, "emptiest_Ni_site_before_it_was_emptied": {"height_A": -1.02, "neighbours_A": {"Al": [2.36, 2.39, 2.47, 2.47, 2.55, 2.83], "Ta": [2.52, 2.8], "Ni": [2.55, 2.93]}, "next_atom_beyond_those_A": 3.16, "Voronoi_volume_A3": 12.9}, "nearest_atom_to_that_site_now_A": 1.76, "P_to_that_A": 4.07, "over_the_lowest_form_eV": {"r²SCAN": 0.94}}, {"form": "D", "P": {"height_A": -0.74, "neighbours_A": {"Ni": [2.27], "Al": [2.38, 2.46, 2.63, 2.85], "Ta": [2.43, 2.51, 2.8]}, "next_atom_beyond_those_A": 3.24, "Voronoi_volume_A3": 14.1, "from_the_nearest_Ni_site_A": 0.71}, "emptiest_Ni_site_before_it_was_emptied": {"height_A": -3.15, "neighbours_A": {"Al": [2.45, 2.46, 2.47, 2.5, 2.5, 2.5, 2.51, 2.55], "Ni": [2.82, 2.82, 2.89, 2.92, 2.94, 2.95]}, "next_atom_beyond_those_A": 3.92, "Voronoi_volume_A3": 12.0}, "nearest_atom_to_that_site_now_A": 2.37, "P_to_that_A": 3.14, "over_the_lowest_form_eV": {"r²SCAN": 1.09}}, {"form": "E", "P": {"height_A": -0.69, "neighbours_A": {"Ni": [2.21], "Al": [2.36, 2.61, 2.67, 2.76, 2.94], "Ta": [2.44, 2.51, 2.67]}, "next_atom_beyond_those_A": 3.41, "Voronoi_volume_A3": 13.4, "from_the_nearest_Ni_site_A": 0.55}, "emptiest_Ni_site_before_it_was_emptied": {"height_A": -1.07, "neighbours_A": {"Al": [2.4, 2.44, 2.52, 2.59, 2.6, 2.74], "Ta": [2.64, 2.7], "Ni": [2.81, 2.82, 2.86, 3.02]}, "next_atom_beyond_those_A": 3.34, "Voronoi_volume_A3": 13.3}, "nearest_atom_to_that_site_now_A": 2.14, "P_to_that_A": 4.4, "over_the_lowest_form_eV": {"r²SCAN": 1.29}}, {"form": "F", "P": {"height_A": -0.59, "neighbours_A": {"Ni": [2.22], "Al": [2.35, 2.4, 2.71], "Ta": [2.39, 2.46, 2.59]}, "next_atom_beyond_those_A": 3.03, "Voronoi_volume_A3": 13.8, "from_the_nearest_Ni_site_A": 0.95}, "emptiest_Ni_site_before_it_was_emptied": {"height_A": -3.26, "neighbours_A": {"Al": [2.44, 2.46, 2.47, 2.48, 2.48, 2.49, 2.51, 2.52], "Ni": [2.71, 2.76, 2.81, 2.9, 2.92, 3.03]}, "next_atom_beyond_those_A": 3.99, "Voronoi_volume_A3": 11.7}, "nearest_atom_to_that_site_now_A": 2.32, "P_to_that_A": 3.86, "over_the_lowest_form_eV": {"r²SCAN": 1.3}}], "main_hops": [{"hop": 1, "between_forms": ["E", "C"], "atoms_that_move_A": [["P", 4.28]], "P_at_the_top": {"height_A": -0.52, "neighbours_A": {"Ni": [2.2, 2.31, 2.33], "Al": [2.2, 2.28], "Ta": [2.42, 2.46, 2.46]}, "next_atom_beyond_those_A": 3.14, "Voronoi_volume_A3": 10.7}, "top_over_its_two_ends_eV": {"r²SCAN": [2.36, 2.71]}, "top_over_the_lowest_form_eV": {"r²SCAN": 3.65}}, {"hop": 2, "between_forms": ["one that isn't listed", "one that isn't listed"], "atoms_that_move_A": [["Ni", 2.91]], "Ni_at_the_top": {"height_A": -1.86, "neighbours_A": {"Al": [2.19, 2.2, 2.37, 2.43], "Ni": [2.68]}, "next_atom_beyond_those_A": 3.11, "Voronoi_volume_A3": 15.7}, "top_over_the_lowest_form_eV": {"r²SCAN": 3.71}}, {"hop": 3, "between_forms": ["one that isn't listed", "one that isn't listed"], "atoms_that_move_A": [["Ni", 2.94]], "Ni_at_the_top": {"height_A": -3.29, "neighbours_A": {"Al": [2.16, 2.22, 2.26, 2.33]}, "next_atom_beyond_those_A": 2.85, "Voronoi_volume_A3": 15.1}, "top_over_the_lowest_form_eV": {"r²SCAN": 3.72}}, {"hop": 4, "between_forms": ["one that isn't listed", "one that isn't listed"], "atoms_that_move_A": [["Ni", 3.9]], "Ni_at_the_top": {"height_A": -1.72, "neighbours_A": {"P": [2.04], "Al": [2.2, 2.22, 2.38], "Ni": [2.5]}, "next_atom_beyond_those_A": 2.88, "Voronoi_volume_A3": 14.2}, "top_over_the_lowest_form_eV": {"r²SCAN": 3.74}}, {"hop": 5, "between_forms": ["D", "F"], "atoms_that_move_A": [["Ni", 2.96]], "Ni_at_the_top": {"height_A": -3.21, "neighbours_A": {"Al": [2.24, 2.25, 2.27, 2.31]}, "next_atom_beyond_those_A": 2.81, "Voronoi_volume_A3": 15.5}, "top_over_its_two_ends_eV": {"r²SCAN": [2.68, 2.46]}, "top_over_the_lowest_form_eV": {"r²SCAN": 3.77}}], "lowest_route_along_[001]": {"highest_hop": 5, "migration_barrier_eV": {"r²SCAN": 3.77, "PBEsol": 3.53, "RPBE": 3.22}}, "lowest_route_along_[1-10]": {"highest_hop": 5, "migration_barrier_eV": {"r²SCAN": 3.77, "PBEsol": 3.53, "RPBE": 3.22}}}], "result": {"in the perfect crystal": {"migration_barrier_eV": {"r²SCAN": 1.99, "PBEsol": 1.95, "RPBE": 1.82}}, "along [001]": {"migration_barrier_eV": {"r²SCAN": 3.77, "PBEsol": 3.53, "RPBE": 3.22}}, "along [1-10]": {"migration_barrier_eV": {"r²SCAN": 3.77, "PBEsol": 3.53, "RPBE": 3.22}}, "segregation_energy_eV_negative_if_bound": {"r²SCAN": -2.53, "PBEsol": -2.36, "RPBE": -2.26}, "easiest_top_over_the_lowest_state_in_the_perfect_crystal_eV": {"r²SCAN": 1.24, "PBEsol": 1.17, "RPBE": 0.95}, "easiest_direction_less_the_perfect_crystal_eV": {"r²SCAN": 1.78, "PBEsol": 1.58, "RPBE": 1.4}, "agreement": "The methods agree on the sign. In r²SCAN, PBEsol and RPBE the migration barrier is higher along the interface. They span 0.38 eV, or 21% of the largest.", "with_the_segregation_energy_counted": {"about": "That difference plus the segregation energy is the change in the activation energy of the flux that this defect carries, while it's dilute and in equilibrium with the perfect crystal. A strongly bound one soon fills its sites, and then gains less. Another defect may carry more.", "easiest_direction_less_the_perfect_crystal_eV": {"r²SCAN": -0.75, "PBEsol": -0.78, "RPBE": -0.86}, "agreement": "The methods agree on the sign. In r²SCAN, PBEsol and RPBE that flux has a lower activation energy along the interface. They span 0.11 eV, or 13% of the largest."}, "log10_rates": {"about": "The common logarithm of (kT/h) exp(−E/kT), per second, with that migration barrier as E. The prefactor is assumed, and entropies and correlation are left out, so it may be off by a few powers of ten. It's for a defect that is already there.", "at_100_C": {"easiest direction": {"r²SCAN": -38.0, "PBEsol": -34.8, "RPBE": -30.6, "spread": 7.4}, "perfect crystal": {"r²SCAN": -14.0, "PBEsol": -13.4, "RPBE": -11.7, "spread": 2.3}}, "at_400_C": {"easiest direction": {"r²SCAN": -15.1, "PBEsol": -13.3, "RPBE": -11.0, "spread": 4.1}, "perfect crystal": {"r²SCAN": -1.8, "PBEsol": -1.5, "RPBE": -0.5, "spread": 1.3}}}}, "structures": {"of": "P in place of Ni, with one Ni vacancy, at the interface, relaxed in r²SCAN", "cell_A": [[-8.5906, 8.0993, 0.0], [-5.7271, -12.149, 0.0], [-0.0582, 0.4346, 23.472]], "interface_at_z_A": 11.74, "symbols": "Al Al Al Al Al Al Al Al Al Al Al Al Al N N N N N N N N N N N N N N N N N N N N Ta Ta Ta Ta Ta Ta Ta Ta Ta Ta Ta Ta Ta Ta Ta Ta Ta Ta Ta Ta Ni Ni Ni Ni Ni Ni Ni Ni Ni Ni Ni Ni Ni Al Al Al Al Al Al Al Al Al Al Al Al Al Al Al Al Al Al Al Al Al Al Al Al Al Al Al Al Al Al Al Al Al Al Al Al Al Al Al Al Al Al Al Al Al Al Al Al Al Al Al Al Al Al Al Al Al Al Al Al Al Al Al Al Al Ta Ta Ta Ta Ta Ta Ta Ta Ta Ta Ta Ta Ta Ta Ta Ta Ta Ta Ta Ta N N N N N N N N N N N N N N N N N N N N Ta Ta Ta Ta Ta Ta Ta Ta Ta Ta Ta Ta Ta Ta Ta Ta Ta Ta Ta Ta N N N N N N N N N N N N N N N N N N N N Ta Ta Ta Ta Ta Ta Ta Ta Ta Ta Ta Ta Ta Ta Ta Ta Ta Ta Ta Ta Ni Ni Ni Ni Ni Ni Ni Ni Ni Ni Ni Ni Ni Ni Ni Ni Ni Ni Ni Ni Ni Ni Ni Ni Ni Ni Ni Ni Ni Ni Ni Ni Ni Ni Ni Ni Ni Ni Ni Ni Ni Ni Ni Ni Ni Ni Ni Ni Ni Ni Ni Ni Ni Ni Ni Ni Ni Ni Ni Ni Ni Ni Ni P", "lowest_form_A": [[3.98, 1.94, 0.38], [3.86, 6.14, 0.37], [6.63, -1.96, 0.76], [6.76, 2.29, 0.41], [6.88, 6.43, 0.41], [6.65, 10.15, 0.38], [9.5, -2.37, 0.36], [9.32, 2.02, 0.49], [9.72, 6.19, 0.52], [3.87, -1.6, 0.38], [12.14, 1.88, 0.44], [12.32, 5.94, 0.4], [9.38, -5.87, 0.36], [4.22, 6.55, 20.05], [7.08, 7.33, 20.07], [3.52, 3.7, 20.08], [6.37, 4.5, 20.1], [9.24, 5.31, 20.11], [2.79, 0.86, 20.07], [5.66, 1.66, 20.1], [8.54, 2.48, 20.09], [11.43, 3.31, 20.09], [7.81, 10.17, 20.08], [4.94, -1.16, 20.11], [7.82, -0.34, 20.09], [10.7, 0.48, 20.05], [4.97, 9.37, 20.08], [9.96, 8.14, 20.08], [7.13, -3.19, 20.1], [9.97, -2.36, 20.05], [12.12, 6.14, 20.08], [9.26, -5.2, 20.05], [5.68, 12.22, 20.07], [3.76, 8.17, 21.52], [6.63, 8.91, 21.55], [3.02, 5.34, 21.52], [5.82, 6.12, 21.52], [8.69, 6.94, 21.54], [2.3, 2.49, 21.53], [5.16, 3.28, 21.54], [8.04, 4.05, 21.6], [10.93, 4.97, 21.6], [1.61, -0.35, 21.52], [4.39, 0.44, 21.56], [7.35, 1.25, 21.55], [10.27, 2.1, 21.53], [13.14, 2.91, 21.53], [3.75, -2.44, 21.5], [6.64, -1.56, 21.6], [9.51, -0.69, 21.48], [5.93, -4.38, 21.54], [8.85, -3.58, 21.54], [8.06, -6.39, 21.52], [2.24, 0.24, 0.31], [2.59, 3.9, 0.33], [5.13, -3.79, 0.32], [5.72, 0.19, 0.23], [5.4, 4.26, 0.3], [5.15, 8.22, 0.25], [7.6, -4.04, 0.21], [8.22, -0.26, 0.26], [8.16, 4.39, 0.48], [8.35, 8.36, 0.34], [10.76, -0.13, 0.26], [10.86, 3.87, 0.51], [13.75, 3.96, 0.28], [3.88, 4.13, 2.38], [12.35, 0.03, 2.37], [6.74, 0.12, 2.47], [6.72, 4.21, 2.45], [6.72, 8.25, 2.37], [0.91, 0.09, 2.36], [9.51, 0.04, 2.42], [9.53, 4.16, 2.52], [9.58, 8.24, 2.45], [3.87, 0.15, 2.41], [12.37, 4.07, 2.42], [6.63, -3.98, 2.48], [9.5, -4.04, 2.4], [3.82, 6.2, 4.39], [12.41, 2.13, 4.45], [6.69, 2.15, 4.53], [6.69, 6.22, 4.45], [6.69, 10.25, 4.4], [0.94, 2.15, 4.41], [9.52, 2.15, 4.54], [9.56, 6.2, 4.52], [3.79, -1.87, 4.52], [3.83, 2.15, 4.42], [6.69, -5.95, 4.49], [6.67, -1.89, 4.53], [9.57, -1.91, 4.48], [3.85, 8.27, 6.41], [12.44, 4.23, 6.48], [6.68, 4.19, 6.51], [6.73, 8.25, 6.41], [0.93, 0.18, 6.41], [9.57, -3.86, 6.45], [9.56, 4.21, 6.56], [9.53, 8.27, 6.53], [3.8, 0.16, 6.47], [3.83, 4.21, 6.42], [6.68, -3.86, 6.53], [6.67, 0.16, 6.55], [9.54, 0.18, 6.48], [12.49, 2.31, 8.48], [6.71, -5.79, 8.54], [6.67, 6.18, 8.48], [6.67, 10.31, 8.54], [0.98, 2.3, 8.51], [9.6, -1.79, 8.48], [9.58, 6.24, 8.56], [3.73, -1.85, 8.59], [3.76, 2.15, 8.49], [3.87, 6.26, 8.48], [6.67, -1.77, 8.58], [6.66, 2.15, 8.57], [9.62, 2.26, 8.56], [12.52, 4.45, 10.56], [6.76, -3.51, 10.57], [6.68, 7.98, 10.5], [0.81, 0.39, 10.51], [9.76, -3.78, 10.45], [9.64, 0.49, 10.56], [9.55, 8.28, 10.58], [3.45, 0.26, 10.51], [3.76, 3.96, 10.5], [3.86, 8.49, 10.19], [6.65, 0.06, 10.58], [6.53, 4.26, 10.55], [9.64, 4.11, 10.56], [3.74, 8.15, 12.86], [6.64, 9.02, 12.95], [3.02, 5.28, 12.9], [5.98, 6.14, 12.89], [8.76, 6.94, 12.89], [2.32, 2.45, 12.77], [5.18, 3.3, 12.91], [8.03, 4.11, 12.89], [10.89, 4.89, 12.9], [1.67, -0.37, 12.9], [4.55, 0.46, 12.9], [7.35, 1.28, 12.9], [10.12, 2.06, 12.88], [13.05, 2.87, 12.89], [3.76, -2.37, 12.92], [6.62, -1.62, 12.88], [9.46, -0.84, 12.91], [5.83, -4.44, 12.91], [8.65, -3.63, 12.87], [8.03, -6.48, 12.86], [4.24, 6.52, 14.33], [7.1, 7.35, 14.37], [3.51, 3.67, 14.33], [6.39, 4.51, 14.36], [9.25, 5.31, 14.35], [2.83, 0.86, 14.32], [5.68, 1.68, 14.35], [8.52, 2.48, 14.36], [11.38, 3.28, 14.34], [7.83, 10.18, 14.38], [4.97, -1.18, 14.36], [7.81, -0.37, 14.34], [10.66, 0.45, 14.33], [4.95, 9.36, 14.35], [9.95, 8.15, 14.37], [7.07, -3.21, 14.36], [9.94, -2.41, 14.34], [12.1, 6.1, 14.35], [9.24, -5.24, 14.3], [5.67, 12.18, 14.34], [3.75, 8.15, 15.76], [6.62, 8.96, 15.79], [3.04, 5.31, 15.76], [5.9, 6.13, 15.78], [8.77, 6.93, 15.78], [2.33, 2.47, 15.73], [5.19, 3.29, 15.78], [8.05, 4.1, 15.78], [10.91, 4.9, 15.78], [1.61, -0.35, 15.77], [4.48, 0.46, 15.77], [7.34, 1.26, 15.78], [10.2, 2.07, 15.77], [13.06, 2.88, 15.77], [3.76, -2.38, 15.79], [6.62, -1.57, 15.78], [9.48, -0.77, 15.76], [5.9, -4.41, 15.78], [8.77, -3.61, 15.76], [8.05, -6.44, 15.76], [4.23, 6.53, 17.2], [7.1, 7.34, 17.22], [3.52, 3.69, 17.2], [6.38, 4.5, 17.22], [9.25, 5.31, 17.23], [2.81, 0.86, 17.2], [5.67, 1.67, 17.22], [8.53, 2.48, 17.22], [11.39, 3.29, 17.22], [7.82, 10.18, 17.22], [4.96, -1.16, 17.22], [7.81, -0.36, 17.22], [10.68, 0.46, 17.2], [4.95, 9.36, 17.21], [9.96, 8.14, 17.23], [7.1, -3.19, 17.22], [9.96, -2.38, 17.2], [12.11, 6.12, 17.22], [9.25, -5.22, 17.19], [5.67, 12.2, 17.2], [3.76, 8.16, 18.64], [6.62, 8.96, 18.66], [3.04, 5.32, 18.64], [5.9, 6.12, 18.66], [8.77, 6.93, 18.67], [2.33, 2.48, 18.64], [5.19, 3.29, 18.66], [8.06, 4.1, 18.68], [10.92, 4.92, 18.68], [1.61, -0.35, 18.65], [4.47, 0.45, 18.66], [7.34, 1.27, 18.67], [10.2, 2.09, 18.66], [13.07, 2.9, 18.66], [3.76, -2.38, 18.66], [6.62, -1.57, 18.68], [9.49, -0.75, 18.64], [5.91, -4.4, 18.66], [8.77, -3.59, 18.65], [8.06, -6.42, 18.64], [2.39, 2.1, 2.35], [10.93, -2.02, 2.35], [5.2, -1.9, 2.58], [5.35, 2.15, 2.43], [5.3, 6.2, 2.38], [5.2, 10.19, 2.38], [8.16, -1.98, 2.55], [8.1, 2.17, 2.55], [8.18, 6.22, 2.48], [2.43, -1.87, 2.37], [10.87, 2.07, 2.51], [11.0, 6.14, 2.52], [8.02, -6.03, 2.41], [2.4, 4.16, 4.39], [10.96, 0.14, 4.43], [5.26, 0.13, 4.49], [5.27, 4.19, 4.44], [5.26, 8.23, 4.36], [13.83, 4.14, 4.42], [8.12, 0.1, 4.5], [8.12, 4.2, 4.53], [8.14, 8.22, 4.42], [2.37, 0.16, 4.39], [10.98, 4.16, 4.51], [5.24, -3.91, 4.52], [8.1, -3.91, 4.48], [11.02, -1.84, 6.45], [11.01, 2.2, 6.5], [5.23, 2.18, 6.52], [5.26, 6.24, 6.45], [5.29, 10.27, 6.45], [8.13, -5.86, 6.47], [8.11, 2.2, 6.58], [8.13, 6.2, 6.51], [2.36, -1.82, 6.51], [2.37, 2.2, 6.45], [10.99, 6.25, 6.52], [5.21, -1.85, 6.58], [8.11, -1.86, 6.54], [11.0, 0.2, 8.39], [11.09, 4.31, 8.55], [5.2, 4.13, 8.49], [5.34, 8.3, 8.37], [13.88, 4.34, 8.46], [8.16, -3.77, 8.52], [8.08, 4.2, 8.59], [8.09, 8.22, 8.54], [2.27, 0.19, 8.43], [2.46, 4.25, 8.43], [5.25, -3.82, 8.58], [5.15, 0.18, 8.59], [8.17, 0.22, 8.59], [11.4, 2.41, 10.74], [11.05, 6.37, 10.64], [8.01, 2.3, 10.64], [5.44, 10.15, 10.7], [8.13, -5.53, 10.56], [8.39, -1.7, 10.59], [8.19, 6.06, 10.56], [7.96, 10.23, 10.69], [10.92, -1.59, 10.54], [4.94, -1.67, 10.73], [5.23, 2.03, 10.64], [4.41, 6.37, 11.11]], "top_of_the_easiest_route_A": [[3.98, 1.94, 0.38], [3.86, 6.14, 0.37], [6.63, -1.96, 0.76], [6.76, 2.29, 0.41], [6.88, 6.43, 0.41], [6.65, 10.15, 0.38], [9.5, -2.37, 0.36], [9.32, 2.02, 0.49], [9.72, 6.19, 0.52], [3.87, -1.6, 0.38], [12.14, 1.88, 0.44], [12.32, 5.94, 0.4], [9.38, -5.87, 0.36], [4.22, 6.55, 20.05], [7.08, 7.33, 20.07], [3.52, 3.7, 20.08], [6.37, 4.5, 20.1], [9.24, 5.31, 20.11], [2.79, 0.86, 20.07], [5.66, 1.66, 20.1], [8.54, 2.48, 20.09], [11.43, 3.31, 20.09], [7.81, 10.17, 20.08], [4.94, -1.16, 20.11], [7.82, -0.34, 20.09], [10.7, 0.48, 20.05], [4.97, 9.37, 20.08], [9.96, 8.14, 20.08], [7.13, -3.19, 20.1], [9.97, -2.36, 20.05], [12.12, 6.14, 20.08], [9.26, -5.2, 20.05], [5.68, 12.22, 20.07], [3.76, 8.17, 21.52], [6.63, 8.91, 21.55], [3.02, 5.34, 21.52], [5.82, 6.12, 21.52], [8.69, 6.94, 21.54], [2.3, 2.49, 21.53], [5.16, 3.28, 21.54], [8.04, 4.05, 21.6], [10.93, 4.97, 21.6], [1.61, -0.35, 21.52], [4.39, 0.44, 21.56], [7.35, 1.25, 21.55], [10.27, 2.1, 21.53], [13.14, 2.91, 21.53], [3.75, -2.44, 21.5], [6.64, -1.56, 21.6], [9.51, -0.69, 21.48], [5.93, -4.38, 21.54], [8.85, -3.58, 21.54], [8.06, -6.39, 21.52], [2.24, 0.24, 0.31], [2.59, 3.9, 0.33], [5.13, -3.79, 0.32], [5.72, 0.19, 0.23], [5.4, 4.26, 0.3], [5.15, 8.22, 0.25], [7.6, -4.04, 0.21], [8.22, -0.26, 0.26], [8.16, 4.39, 0.48], [8.35, 8.36, 0.34], [10.76, -0.13, 0.26], [10.86, 3.87, 0.51], [13.75, 3.96, 0.28], [3.88, 4.09, 2.38], [12.35, -0.0, 2.38], [6.71, 0.06, 2.47], [6.7, 4.16, 2.45], [6.71, 8.21, 2.38], [0.92, 0.04, 2.35], [9.5, -0.02, 2.42], [9.49, 4.09, 2.51], [9.54, 8.18, 2.44], [3.87, 0.11, 2.4], [12.36, 4.01, 2.42], [6.6, -4.05, 2.45], [9.52, -4.08, 2.37], [3.8, 6.11, 4.41], [12.4, 2.02, 4.44], [6.65, 2.05, 4.52], [6.67, 6.12, 4.48], [6.71, 10.14, 4.41], [0.96, 2.04, 4.35], [9.48, 2.04, 4.53], [9.52, 6.08, 4.52], [3.78, -1.99, 4.53], [3.82, 2.06, 4.42], [6.66, -6.09, 4.42], [6.65, -2.01, 4.48], [9.54, -2.01, 4.47], [3.81, 8.1, 6.43], [12.42, 4.0, 6.39], [6.63, 4.06, 6.54], [6.72, 8.08, 6.45], [0.97, -0.02, 6.38], [9.5, -4.02, 6.45], [9.51, 4.04, 6.52], [9.57, 8.09, 6.59], [3.78, 0.0, 6.48], [3.78, 4.07, 6.43], [6.68, -4.07, 6.28], [6.63, 0.04, 6.55], [9.47, 0.02, 6.48], [12.47, 2.0, 8.44], [6.69, -6.28, 8.35], [6.61, 6.02, 8.56], [6.68, 10.06, 8.54], [0.87, 2.1, 8.35], [9.49, -2.02, 8.5], [9.6, 6.02, 8.55], [3.79, -2.09, 8.6], [3.72, 2.0, 8.5], [3.74, 6.08, 8.47], [6.66, -1.77, 8.64], [6.58, 2.04, 8.59], [9.54, 2.08, 8.54], [12.48, 4.16, 10.46], [6.97, -3.46, 10.74], [6.62, 7.76, 10.6], [0.73, 0.0, 10.44], [9.66, -3.95, 10.43], [9.63, 0.45, 10.6], [9.62, 8.09, 10.57], [3.49, -0.09, 10.52], [3.68, 3.92, 10.56], [3.8, 8.13, 10.19], [6.57, 0.04, 10.61], [6.47, 4.22, 10.59], [9.64, 3.9, 10.55], [3.77, 8.18, 12.82], [6.64, 9.04, 12.95], [3.08, 5.34, 12.88], [5.98, 6.14, 12.89], [8.72, 6.97, 12.94], [2.36, 2.53, 12.83], [5.21, 3.33, 12.91], [8.05, 4.13, 12.89], [10.91, 4.91, 12.88], [1.7, -0.33, 12.88], [4.56, 0.47, 12.91], [7.36, 1.28, 12.91], [10.14, 2.06, 12.88], [13.09, 2.89, 12.88], [3.76, -2.36, 12.9], [6.64, -1.6, 12.91], [9.49, -0.8, 12.95], [5.83, -4.37, 12.98], [8.74, -3.56, 12.91], [8.07, -6.43, 12.8], [4.27, 6.54, 14.32], [7.11, 7.37, 14.38], [3.54, 3.72, 14.34], [6.41, 4.52, 14.37], [9.25, 5.34, 14.36], [2.85, 0.89, 14.34], [5.69, 1.69, 14.36], [8.53, 2.49, 14.36], [11.39, 3.3, 14.33], [7.84, 10.2, 14.37], [4.97, -1.15, 14.36], [7.82, -0.35, 14.37], [10.68, 0.48, 14.33], [4.96, 9.39, 14.34], [9.94, 8.18, 14.4], [7.09, -3.18, 14.39], [9.98, -2.38, 14.37], [12.11, 6.13, 14.35], [9.26, -5.21, 14.33], [5.68, 12.22, 14.32], [3.77, 8.17, 15.74], [6.63, 8.98, 15.79], [3.06, 5.33, 15.76], [5.91, 6.14, 15.78], [8.77, 6.95, 15.8], [2.34, 2.49, 15.75], [5.2, 3.31, 15.78], [8.06, 4.11, 15.78], [10.92, 4.92, 15.78], [1.62, -0.33, 15.76], [4.49, 0.48, 15.78], [7.35, 1.28, 15.79], [10.21, 2.09, 15.77], [13.07, 2.91, 15.76], [3.76, -2.36, 15.79], [6.63, -1.56, 15.8], [9.49, -0.75, 15.78], [5.91, -4.39, 15.81], [8.78, -3.59, 15.77], [8.06, -6.42, 15.75], [4.24, 6.55, 17.2], [7.1, 7.35, 17.23], [3.53, 3.7, 17.21], [6.39, 4.51, 17.22], [9.26, 5.32, 17.23], [2.81, 0.87, 17.21], [5.68, 1.68, 17.23], [8.54, 2.49, 17.22], [11.4, 3.31, 17.21], [7.82, 10.19, 17.22], [4.96, -1.15, 17.23], [7.82, -0.35, 17.23], [10.69, 0.47, 17.2], [4.95, 9.38, 17.2], [9.96, 8.15, 17.24], [7.11, -3.18, 17.23], [9.97, -2.37, 17.21], [12.12, 6.13, 17.22], [9.26, -5.21, 17.2], [5.68, 12.22, 17.2], [3.77, 8.17, 18.64], [6.62, 8.97, 18.66], [3.05, 5.33, 18.64], [5.91, 6.13, 18.66], [8.77, 6.93, 18.67], [2.33, 2.49, 18.64], [5.19, 3.29, 18.66], [8.06, 4.1, 18.68], [10.92, 4.92, 18.68], [1.62, -0.35, 18.65], [4.48, 0.46, 18.67], [7.34, 1.27, 18.67], [10.21, 2.1, 18.66], [13.07, 2.9, 18.65], [3.76, -2.38, 18.66], [6.63, -1.56, 18.69], [9.49, -0.74, 18.64], [5.91, -4.4, 18.67], [8.78, -3.58, 18.65], [8.06, -6.42, 18.64], [2.4, 2.07, 2.32], [10.94, -2.06, 2.35], [5.16, -1.97, 2.57], [5.34, 2.11, 2.43], [5.29, 6.16, 2.38], [5.2, 10.15, 2.39], [8.16, -2.05, 2.52], [8.07, 2.08, 2.54], [8.15, 6.17, 2.49], [2.43, -1.91, 2.38], [10.84, 2.02, 2.51], [10.96, 6.06, 2.51], [8.02, -6.08, 2.39], [2.39, 4.07, 4.38], [10.93, 0.05, 4.44], [5.24, 0.01, 4.48], [5.25, 4.1, 4.46], [5.26, 8.13, 4.38], [13.85, 4.04, 4.39], [8.07, -0.0, 4.49], [8.06, 4.09, 4.53], [8.12, 8.11, 4.45], [2.39, 0.05, 4.37], [10.93, 4.04, 4.49], [5.16, -4.03, 4.46], [8.13, -4.04, 4.39], [10.92, -2.0, 6.46], [10.95, 2.03, 6.5], [5.19, 2.03, 6.52], [5.22, 6.09, 6.47], [5.3, 10.1, 6.44], [8.13, -6.09, 6.33], [8.04, 2.05, 6.58], [8.12, 6.06, 6.56], [2.41, -2.05, 6.56], [2.34, 2.05, 6.41], [10.96, 6.06, 6.48], [5.26, -2.03, 6.58], [8.03, -2.02, 6.53], [10.89, 0.03, 8.39], [11.04, 3.95, 8.44], [5.11, 4.03, 8.53], [5.31, 8.06, 8.39], [13.86, 4.0, 8.38], [6.69, -4.04, 8.52], [8.06, 4.06, 8.61], [8.09, 7.99, 8.61], [2.26, -0.0, 8.43], [2.39, 4.06, 8.44], [5.09, 0.03, 8.58], [8.16, 0.1, 8.61], [11.4, 2.15, 10.68], [4.73, 6.05, 10.74], [5.34, 9.9, 10.67], [8.07, -5.74, 10.28], [8.38, -1.62, 10.66], [8.28, 5.92, 10.6], [7.91, 9.98, 10.7], [2.17, 1.91, 10.39], [10.84, -1.78, 10.6], [5.04, -1.89, 10.73], [5.1, 1.95, 10.67], [7.9, 2.24, 10.64], [11.75, 6.37, 11.04]]}, "notes_on_the_results": {"doubts": ["For P in place of Ni, with one Ni vacancy, at the interface: its route along [001] passes a form with an atom on another element's site, and such routes weren't sought systematically.", "For P in place of Ni, with one Ni vacancy, at the interface: its route along [1-10] passes a form with an atom on another element's site, and such routes weren't sought systematically.", "For P in place of Ni, with one Ni vacancy, in the perfect crystal: its route in any direction passes a form with an atom on another element's site, and such routes weren't sought systematically.", "At the interface a lone Ni vacancy's lowest route passes through antisites in r²SCAN. Those weren't sought systematically beside the guest, so the guest's barrier may be too high, and its values don't compare with that vacancy's."]}, "run_times": ["search for forms and paths on the learned potential PET-MAD, 2 runs (295 atoms): 50 to 17,180 s each on 16 vCPUs (AMD EPYC, AMD EPYC 9755).", "r²SCAN relaxations of forms, paths and saddles in the DFT code, 25 runs (295 atoms): 26 to 379 s each on one H100.", "force constants on the learned potential PET-MAD, from which DFT's optimiser starts, 22 runs (295 atoms): 82 to 475 s each on 8 vCPUs (AMD EPYC, AMD EPYC 9755, Intel Xeon).", "search for forms and paths on the learned potential PET-MAD, 13 runs (127 to 295 atoms): 3 to 1,923 s each on 8 vCPUs (AMD EPYC, AMD EPYC 9755, Intel Xeon).", "r²SCAN single point, with a search for lower electronic states, in the DFT code, 17 runs (127 to 295 atoms): 34 to 110 s each on one H100.", "PBEsol stresses of the perfect crystal, for its lattice, in the DFT code (2 atoms): 5 s on 16 vCPUs (AMD EPYC).", "PBEsol single point, with a search for lower electronic states, in the DFT code, 6 runs (127 to 295 atoms): 20 to 49 s each on one H100.", "RPBE stresses of the perfect crystal, for its lattice, in the DFT code (2 atoms): 7 s on 16 vCPUs (AMD EPYC).", "RPBE single point, with a search for lower electronic states, in the DFT code, 6 runs (127 to 295 atoms): 21 to 50 s each on one H100.", "r²SCAN single point, with a search for lower electronic states, in the DFT code, 2 runs (128 to 296 atoms): 31 to 91 s each on one H200.", "PBEsol single point, with a search for lower electronic states, in the DFT code, 2 runs (128 to 296 atoms): 17 to 43 s each on one H200.", "RPBE single point, with a search for lower electronic states, in the DFT code, 2 runs (128 to 296 atoms): 22 to 45 s each on one H200.", "r²SCAN relaxations of forms, paths and saddles in the DFT code, 7 runs (127 atoms): 177 to 656 s each on 8 vCPUs (AMD EPYC, AMD EPYC 9755, Intel Xeon 6975P-C)."]}